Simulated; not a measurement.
{"series": "On fluorinated monoclinic ZrO₂(-111), with 18.0 F per nm², one Zr atom takes one C₂H₅ after another", "what_changes": "their number", "about": "These values are gathered from the members' own records, and the series may have further members that aren't given here. A pair of members is compared in the methods that have both. The methods disagree on it if two put it in opposite orders, each by more than any stated margin, and it's otherwise too close to tell if one is within that margin. Signs are counted likewise. A percentage is null where the mean size is within the margin. Agreement between methods doesn't show that they're right.", "quantities": [{"quantity": "the energy to take up the last ligand from its acid, in eV", "methods_and_checks": ["A model of a step in thermal atomic layer etching. Materials and reagents are varied systematically, so this pair needn't be a known or workable etch. Each value is the energy of its equation's right side less the left, so a large positive one is a very unfavourable step. What isn't in square brackets is a gas. Each gas is the one written molecule, though some would condense or form dimers, as those of Al and Ga do strongly. Plane-wave PAW DFT, with no zero-point terms. Learned potentials proposed the structures, r²SCAN+rVV10 converged them, and any other method is a single point on those. RPBE has no dispersion term, so can put a state that dispersion binds, as it does a large adsorbed molecule, far too high. This sort missed our check against the temperatures at which chlorosilanes and TiCl₄ begin to etch fluoride powders, which tests only an order. Over 17 cases, the energy of an atom's whole removal from one flat face in r²SCAN+rVV10 put 28 of 38 like pairs (74%) in the measured order, where the mark was 75% and chance gives 50%. Those cases rest on seven slabs, and no other ligand or sort of surface was tested. With two or more ligands on the atom, one search alone can miss a far lower form. "], "members": [{"member": "1", "note": "[surface] + C₂H₆ → [Zr with 1 C₂H₅] + HF. It starts from a rebuilt surface, 0.85 eV below the prepared one in r²SCAN+rVV10, in which the Zr atom has already come out onto the surface, 6.4 Å from its site, and has 6 F as neighbours. An O and an F have also traded sites 8 Å from that atom, which gives 0.2 eV of that gain. With 1 C₂H₅, 1 of the surface's own O has changed site. That state's energy includes this, on which the methods can differ much. With 1 C₂H₅, the Zr atom has moved 6.5 Å from its place in the rebuilt surface. The whole face can rebuild to a lower form. Its own record lists a doubt.", "r²SCAN+rVV10": 2.19, "HSE06-D3(BJ)": 2.13, "rev-vdW-DF2": 2.35, "RPBE": 3.32, "ωB97M-V": 2.12}, {"member": "2", "note": "[Zr with 1 C₂H₅] + C₂H₆ → [Zr with 2 C₂H₅] + HF. It starts from a rebuilt surface, 0.85 eV below the prepared one in r²SCAN+rVV10, in which the Zr atom has already come out onto the surface, 6.4 Å from its site, and has 6 F as neighbours. An O and an F have also traded sites 8 Å from that atom, which gives 0.2 eV of that gain. With 1 C₂H₅, 1 of the surface's own O has changed site. That state's energy includes this, on which the methods can differ much. With 1 C₂H₅, the Zr atom has moved 6.5 Å from its place in the rebuilt surface. With 2 C₂H₅, a form with a ligand on a neighbouring atom may lie lower. With 2 C₂H₅, 1 of the surface's own O has changed site. That state's energy includes this, on which the methods can differ much. With 2 C₂H₅, the Zr atom has moved 6.5 Å from its place in the rebuilt surface. The whole face can rebuild to a lower form. Its own record lists a doubt.", "r²SCAN+rVV10": 2.34, "HSE06-D3(BJ)": 2.19, "rev-vdW-DF2": 2.3, "RPBE": 2.57, "ωB97M-V": 2.27}, {"member": "3", "note": "[Zr with 2 C₂H₅] + C₂H₆ → [Zr with 3 C₂H₅] + HF. It starts from a rebuilt surface, 0.85 eV below the prepared one in r²SCAN+rVV10, in which the Zr atom has already come out onto the surface, 6.4 Å from its site, and has 6 F as neighbours. An O and an F have also traded sites 8 Å from that atom, which gives 0.2 eV of that gain. With 2 C₂H₅, a form with a ligand on a neighbouring atom may lie lower. With 2 C₂H₅, 1 of the surface's own O has changed site. That state's energy includes this, on which the methods can differ much. With 2 C₂H₅, the Zr atom has moved 6.5 Å from its place in the rebuilt surface. With 3 C₂H₅, a form with a ligand on a neighbouring atom may lie lower. With 3 C₂H₅, 1 of the surface's own O has changed site. That state's energy includes this, on which the methods can differ much. With 3 C₂H₅, the Zr atom has moved 6.4 Å from its place in the rebuilt surface. The whole face can rebuild to a lower form. Its own record lists a doubt.", "r²SCAN+rVV10": 2.68, "HSE06-D3(BJ)": 2.47, "rev-vdW-DF2": 2.58, "ωB97M-V": 2.63}, {"member": "4", "note": "[Zr with 3 C₂H₅] + C₂H₆ → [Zr with 4 C₂H₅] + HF. It starts from a rebuilt surface, 0.85 eV below the prepared one in r²SCAN+rVV10, in which the Zr atom has already come out onto the surface, 6.4 Å from its site, and has 6 F as neighbours. An O and an F have also traded sites 8 Å from that atom, which gives 0.2 eV of that gain. With 3 C₂H₅, a form with a ligand on a neighbouring atom may lie lower. With 3 C₂H₅, 1 of the surface's own O has changed site. That state's energy includes this, on which the methods can differ much. With 3 C₂H₅, the Zr atom has moved 6.4 Å from its place in the rebuilt surface. With 4 C₂H₅, a form with a ligand on a neighbouring atom may lie lower. With 4 C₂H₅, 1 of the surface's own O has changed site. That state's energy includes this, on which the methods can differ much. With 4 C₂H₅, the Zr atom has moved 6.5 Å from its place in the rebuilt surface. With 4 C₂H₅, a ligand is mainly bonded to a neighbouring Zr atom. The whole face can rebuild to a lower form. Its own record lists a doubt.", "r²SCAN+rVV10": 3.02, "HSE06-D3(BJ)": 2.81, "rev-vdW-DF2": 2.9, "RPBE": 3.29, "ωB97M-V": 2.98}]}, {"quantity": "the energy for the atom to leave with its ligands, in eV", "methods_and_checks": ["A model of a step in thermal atomic layer etching. Materials and reagents are varied systematically, so this pair needn't be a known or workable etch. Each value is the energy of its equation's right side less the left, so a large positive one is a very unfavourable step. What isn't in square brackets is a gas. Each gas is the one written molecule, though some would condense or form dimers, as those of Al and Ga do strongly. Plane-wave PAW DFT, with no zero-point terms. Learned potentials proposed the structures, r²SCAN+rVV10 converged them, and any other method is a single point on those. RPBE has no dispersion term, so can put a state that dispersion binds, as it does a large adsorbed molecule, far too high. This sort missed our check against the temperatures at which chlorosilanes and TiCl₄ begin to etch fluoride powders, which tests only an order. Over 17 cases, the energy of an atom's whole removal from one flat face in r²SCAN+rVV10 put 28 of 38 like pairs (74%) in the measured order, where the mark was 75% and chance gives 50%. Those cases rest on seven slabs, and no other ligand or sort of surface was tested. With two or more ligands on the atom, one search alone can miss a far lower form. "], "members": [{"member": "1", "note": "[Zr with 1 C₂H₅] → [vacancy] + ZrF₃(C₂H₅). It starts from a rebuilt surface, 0.85 eV below the prepared one in r²SCAN+rVV10, in which the Zr atom has already come out onto the surface, 6.4 Å from its site, and has 6 F as neighbours. An O and an F have also traded sites 8 Å from that atom, which gives 0.2 eV of that gain. With 1 C₂H₅, 1 of the surface's own O has changed site. That state's energy includes this, on which the methods can differ much. With 1 C₂H₅, the Zr atom has moved 6.5 Å from its place in the rebuilt surface. The whole face can rebuild to a lower form. Its own record lists a doubt.", "r²SCAN+rVV10": 2.91, "HSE06-D3(BJ)": 2.66, "rev-vdW-DF2": 2.12, "RPBE": -0.01, "ωB97M-V": 2.99}, {"member": "2", "note": "[Zr with 2 C₂H₅] → [vacancy] + ZrF₂(C₂H₅)₂. It starts from a rebuilt surface, 0.85 eV below the prepared one in r²SCAN+rVV10, in which the Zr atom has already come out onto the surface, 6.4 Å from its site, and has 6 F as neighbours. An O and an F have also traded sites 8 Å from that atom, which gives 0.2 eV of that gain. With 2 C₂H₅, a form with a ligand on a neighbouring atom may lie lower. With 2 C₂H₅, 1 of the surface's own O has changed site. That state's energy includes this, on which the methods can differ much. With 2 C₂H₅, the Zr atom has moved 6.5 Å from its place in the rebuilt surface. The whole face can rebuild to a lower form. Its own record lists a doubt.", "r²SCAN+rVV10": 3.1, "HSE06-D3(BJ)": 2.93, "rev-vdW-DF2": 2.35, "RPBE": 0.09, "ωB97M-V": 3.24}, {"member": "3", "note": "[Zr with 3 C₂H₅] → [vacancy] + ZrF(C₂H₅)₃. It starts from a rebuilt surface, 0.85 eV below the prepared one in r²SCAN+rVV10, in which the Zr atom has already come out onto the surface, 6.4 Å from its site, and has 6 F as neighbours. An O and an F have also traded sites 8 Å from that atom, which gives 0.2 eV of that gain. With 3 C₂H₅, a form with a ligand on a neighbouring atom may lie lower. With 3 C₂H₅, 1 of the surface's own O has changed site. That state's energy includes this, on which the methods can differ much. With 3 C₂H₅, the Zr atom has moved 6.4 Å from its place in the rebuilt surface. The whole face can rebuild to a lower form. Its own record lists a doubt.", "r²SCAN+rVV10": 3.04, "HSE06-D3(BJ)": 2.95, "rev-vdW-DF2": 2.33, "RPBE": -0.4, "ωB97M-V": 3.2}, {"member": "4", "note": "[Zr with 4 C₂H₅] → [vacancy] + Zr(C₂H₅)₄. It starts from a rebuilt surface, 0.85 eV below the prepared one in r²SCAN+rVV10, in which the Zr atom has already come out onto the surface, 6.4 Å from its site, and has 6 F as neighbours. An O and an F have also traded sites 8 Å from that atom, which gives 0.2 eV of that gain. With 4 C₂H₅, a form with a ligand on a neighbouring atom may lie lower. With 4 C₂H₅, 1 of the surface's own O has changed site. That state's energy includes this, on which the methods can differ much. With 4 C₂H₅, the Zr atom has moved 6.5 Å from its place in the rebuilt surface. With 4 C₂H₅, a ligand is mainly bonded to a neighbouring Zr atom. The whole face can rebuild to a lower form. Its own record lists a doubt.", "r²SCAN+rVV10": 2.71, "HSE06-D3(BJ)": 2.71, "rev-vdW-DF2": 2.07, "ωB97M-V": 2.89}]}, {"quantity": "the energy of the whole removal from this site, in eV", "methods_and_checks": ["A model of a step in thermal atomic layer etching. Materials and reagents are varied systematically, so this pair needn't be a known or workable etch. Each value is the energy of its equation's right side less the left, so a large positive one is a very unfavourable step. What isn't in square brackets is a gas. Each gas is the one written molecule, though some would condense or form dimers, as those of Al and Ga do strongly. Plane-wave PAW DFT, with no zero-point terms. Learned potentials proposed the structures, r²SCAN+rVV10 converged them, and any other method is a single point on those. RPBE has no dispersion term, so can put a state that dispersion binds, as it does a large adsorbed molecule, far too high. This sort missed our check against the temperatures at which chlorosilanes and TiCl₄ begin to etch fluoride powders, which tests only an order. Over 17 cases, the energy of an atom's whole removal from one flat face in r²SCAN+rVV10 put 28 of 38 like pairs (74%) in the measured order, where the mark was 75% and chance gives 50%. Those cases rest on seven slabs, and no other ligand or sort of surface was tested. With two or more ligands on the atom, one search alone can miss a far lower form. "], "members": [{"member": "1", "note": "[surface] + C₂H₆ → [vacancy] + ZrF₃(C₂H₅) + HF. It starts from a rebuilt surface, 0.85 eV below the prepared one in r²SCAN+rVV10, in which the Zr atom has already come out onto the surface, 6.4 Å from its site, and has 6 F as neighbours. An O and an F have also traded sites 8 Å from that atom, which gives 0.2 eV of that gain. The whole face can rebuild to a lower form. Its own record lists a doubt.", "r²SCAN+rVV10": 5.09, "HSE06-D3(BJ)": 4.79, "rev-vdW-DF2": 4.48, "RPBE": 3.31, "ωB97M-V": 5.12}, {"member": "2", "note": "[surface] + 2 C₂H₆ → [vacancy] + ZrF₂(C₂H₅)₂ + 2 HF. It starts from a rebuilt surface, 0.85 eV below the prepared one in r²SCAN+rVV10, in which the Zr atom has already come out onto the surface, 6.4 Å from its site, and has 6 F as neighbours. An O and an F have also traded sites 8 Å from that atom, which gives 0.2 eV of that gain. The whole face can rebuild to a lower form. Its own record lists a doubt.", "r²SCAN+rVV10": 7.63, "HSE06-D3(BJ)": 7.25, "rev-vdW-DF2": 6.99, "RPBE": 5.98, "ωB97M-V": 7.63}, {"member": "3", "note": "[surface] + 3 C₂H₆ → [vacancy] + ZrF(C₂H₅)₃ + 3 HF. It starts from a rebuilt surface, 0.85 eV below the prepared one in r²SCAN+rVV10, in which the Zr atom has already come out onto the surface, 6.4 Å from its site, and has 6 F as neighbours. An O and an F have also traded sites 8 Å from that atom, which gives 0.2 eV of that gain. The whole face can rebuild to a lower form. Its own record lists a doubt.", "r²SCAN+rVV10": 10.26, "HSE06-D3(BJ)": 9.74, "rev-vdW-DF2": 9.55, "RPBE": 8.57, "ωB97M-V": 10.22}, {"member": "4", "note": "[surface] + 4 C₂H₆ → [vacancy] + Zr(C₂H₅)₄ + 4 HF. It starts from a rebuilt surface, 0.85 eV below the prepared one in r²SCAN+rVV10, in which the Zr atom has already come out onto the surface, 6.4 Å from its site, and has 6 F as neighbours. An O and an F have also traded sites 8 Å from that atom, which gives 0.2 eV of that gain. The whole face can rebuild to a lower form. Its own record lists a doubt.", "r²SCAN+rVV10": 12.95, "HSE06-D3(BJ)": 12.31, "rev-vdW-DF2": 12.19, "RPBE": 11.24, "ωB97M-V": 12.89}], "agreement": {"margin": 0.03, "all methods but RPBE": {"on_each_member's_sign": {"agree": 4, "disagree": 0}, "on_each_pair's_order": {"agree": 6, "disagree": 0}}, "all methods": {"on_each_member's_sign": {"agree": 4, "disagree": 0}, "on_each_pair's_order": {"agree": 6, "disagree": 0}}, "HSE06-D3(BJ) against r²SCAN+rVV10": {"on_each_member's_sign": {"agree": 4, "disagree": 0}, "on_each_pair's_order": {"agree": 6, "disagree": 0}, "mean_difference": -0.46, "mean_absolute_difference_as_percent_of_the_mean_size": 5.1, "mean_absolute_difference_in_changes_between_members_as_percent_of_their_mean_size": 4.4}, "rev-vdW-DF2 against r²SCAN+rVV10": {"on_each_member's_sign": {"agree": 4, "disagree": 0}, "on_each_pair's_order": {"agree": 6, "disagree": 0}, "mean_difference": -0.68, "mean_absolute_difference_as_percent_of_the_mean_size": 7.6, "mean_absolute_difference_in_changes_between_members_as_percent_of_their_mean_size": 2.0}, "ωB97M-V against r²SCAN+rVV10": {"on_each_member's_sign": {"agree": 4, "disagree": 0}, "on_each_pair's_order": {"agree": 6, "disagree": 0}, "mean_difference": -0.0175, "mean_absolute_difference_as_percent_of_the_mean_size": 0.4, "mean_absolute_difference_in_changes_between_members_as_percent_of_their_mean_size": 1.2}, "RPBE against r²SCAN+rVV10": {"on_each_member's_sign": {"agree": 4, "disagree": 0}, "on_each_pair's_order": {"agree": 6, "disagree": 0}, "mean_difference": -1.71, "mean_absolute_difference_as_percent_of_the_mean_size": 19.0, "mean_absolute_difference_in_changes_between_members_as_percent_of_their_mean_size": 1.6}}}, {"quantity": "the energy to take up the last ligand from another reagent, in eV", "methods_and_checks": ["A model of a step in thermal atomic layer etching. Materials and reagents are varied systematically, so this pair needn't be a known or workable etch. Each value is the energy of its equation's right side less the left, so a large positive one is a very unfavourable step. What isn't in square brackets is a gas. Each gas is the one written molecule, though some would condense or form dimers, as those of Al and Ga do strongly. Plane-wave PAW DFT, with no zero-point terms. Learned potentials proposed the structures, r²SCAN+rVV10 converged them, and any other method is a single point on those. RPBE has no dispersion term, so can put a state that dispersion binds, as it does a large adsorbed molecule, far too high. This sort missed our check against the temperatures at which chlorosilanes and TiCl₄ begin to etch fluoride powders, which tests only an order. Over 17 cases, the energy of an atom's whole removal from one flat face in r²SCAN+rVV10 put 28 of 38 like pairs (74%) in the measured order, where the mark was 75% and chance gives 50%. Those cases rest on seven slabs, and no other ligand or sort of surface was tested. With two or more ligands on the atom, one search alone can miss a far lower form. "], "members": [{"member": "1", "note": "[surface] + Zn(C₂H₅)₂ → [Zr with 1 C₂H₅] + ZnF(C₂H₅). It starts from a rebuilt surface, 0.85 eV below the prepared one in r²SCAN+rVV10, in which the Zr atom has already come out onto the surface, 6.4 Å from its site, and has 6 F as neighbours. An O and an F have also traded sites 8 Å from that atom, which gives 0.2 eV of that gain. With 1 C₂H₅, 1 of the surface's own O has changed site. That state's energy includes this, on which the methods can differ much. With 1 C₂H₅, the Zr atom has moved 6.5 Å from its place in the rebuilt surface. The whole face can rebuild to a lower form. Its own record lists a doubt.", "r²SCAN+rVV10": 0.87, "HSE06-D3(BJ)": 0.91, "rev-vdW-DF2": 1.09, "RPBE": 2.04, "ωB97M-V": 0.86}, {"member": "2", "note": "[Zr with 1 C₂H₅] + Zn(C₂H₅)₂ → [Zr with 2 C₂H₅] + ZnF(C₂H₅). It starts from a rebuilt surface, 0.85 eV below the prepared one in r²SCAN+rVV10, in which the Zr atom has already come out onto the surface, 6.4 Å from its site, and has 6 F as neighbours. An O and an F have also traded sites 8 Å from that atom, which gives 0.2 eV of that gain. With 1 C₂H₅, 1 of the surface's own O has changed site. That state's energy includes this, on which the methods can differ much. With 1 C₂H₅, the Zr atom has moved 6.5 Å from its place in the rebuilt surface. With 2 C₂H₅, a form with a ligand on a neighbouring atom may lie lower. With 2 C₂H₅, 1 of the surface's own O has changed site. That state's energy includes this, on which the methods can differ much. With 2 C₂H₅, the Zr atom has moved 6.5 Å from its place in the rebuilt surface. The whole face can rebuild to a lower form. Its own record lists a doubt.", "r²SCAN+rVV10": 1.02, "HSE06-D3(BJ)": 0.98, "rev-vdW-DF2": 1.03, "RPBE": 1.29}, {"member": "3", "note": "[Zr with 2 C₂H₅] + Zn(C₂H₅)₂ → [Zr with 3 C₂H₅] + ZnF(C₂H₅). It starts from a rebuilt surface, 0.85 eV below the prepared one in r²SCAN+rVV10, in which the Zr atom has already come out onto the surface, 6.4 Å from its site, and has 6 F as neighbours. An O and an F have also traded sites 8 Å from that atom, which gives 0.2 eV of that gain. With 2 C₂H₅, a form with a ligand on a neighbouring atom may lie lower. With 2 C₂H₅, 1 of the surface's own O has changed site. That state's energy includes this, on which the methods can differ much. With 2 C₂H₅, the Zr atom has moved 6.5 Å from its place in the rebuilt surface. With 3 C₂H₅, a form with a ligand on a neighbouring atom may lie lower. With 3 C₂H₅, 1 of the surface's own O has changed site. That state's energy includes this, on which the methods can differ much. With 3 C₂H₅, the Zr atom has moved 6.4 Å from its place in the rebuilt surface. The whole face can rebuild to a lower form. Its own record lists a doubt.", "r²SCAN+rVV10": 1.37, "HSE06-D3(BJ)": 1.25, "rev-vdW-DF2": 1.31, "ωB97M-V": 1.37}, {"member": "4", "note": "[Zr with 3 C₂H₅] + Zn(C₂H₅)₂ → [Zr with 4 C₂H₅] + ZnF(C₂H₅). It starts from a rebuilt surface, 0.85 eV below the prepared one in r²SCAN+rVV10, in which the Zr atom has already come out onto the surface, 6.4 Å from its site, and has 6 F as neighbours. An O and an F have also traded sites 8 Å from that atom, which gives 0.2 eV of that gain. With 3 C₂H₅, a form with a ligand on a neighbouring atom may lie lower. With 3 C₂H₅, 1 of the surface's own O has changed site. That state's energy includes this, on which the methods can differ much. With 3 C₂H₅, the Zr atom has moved 6.4 Å from its place in the rebuilt surface. With 4 C₂H₅, a form with a ligand on a neighbouring atom may lie lower. With 4 C₂H₅, 1 of the surface's own O has changed site. That state's energy includes this, on which the methods can differ much. With 4 C₂H₅, the Zr atom has moved 6.5 Å from its place in the rebuilt surface. With 4 C₂H₅, a ligand is mainly bonded to a neighbouring Zr atom. The whole face can rebuild to a lower form. Its own record lists a doubt.", "r²SCAN+rVV10": 1.7, "HSE06-D3(BJ)": 1.59, "rev-vdW-DF2": 1.63, "RPBE": 2.0, "ωB97M-V": 1.72}]}, {"quantity": "the energy of the whole removal from this site by that reagent, in eV", "methods_and_checks": ["A model of a step in thermal atomic layer etching. Materials and reagents are varied systematically, so this pair needn't be a known or workable etch. Each value is the energy of its equation's right side less the left, so a large positive one is a very unfavourable step. What isn't in square brackets is a gas. Each gas is the one written molecule, though some would condense or form dimers, as those of Al and Ga do strongly. Plane-wave PAW DFT, with no zero-point terms. Learned potentials proposed the structures, r²SCAN+rVV10 converged them, and any other method is a single point on those. RPBE has no dispersion term, so can put a state that dispersion binds, as it does a large adsorbed molecule, far too high. This sort missed our check against the temperatures at which chlorosilanes and TiCl₄ begin to etch fluoride powders, which tests only an order. Over 17 cases, the energy of an atom's whole removal from one flat face in r²SCAN+rVV10 put 28 of 38 like pairs (74%) in the measured order, where the mark was 75% and chance gives 50%. Those cases rest on seven slabs, and no other ligand or sort of surface was tested. With two or more ligands on the atom, one search alone can miss a far lower form. "], "members": [{"member": "1", "note": "[surface] + Zn(C₂H₅)₂ → [vacancy] + ZrF₃(C₂H₅) + ZnF(C₂H₅). It starts from a rebuilt surface, 0.85 eV below the prepared one in r²SCAN+rVV10, in which the Zr atom has already come out onto the surface, 6.4 Å from its site, and has 6 F as neighbours. An O and an F have also traded sites 8 Å from that atom, which gives 0.2 eV of that gain. The whole face can rebuild to a lower form. Its own record lists a doubt.", "r²SCAN+rVV10": 3.78, "HSE06-D3(BJ)": 3.57, "rev-vdW-DF2": 3.21, "RPBE": 2.03, "ωB97M-V": 3.85}, {"member": "2", "note": "[surface] + 2 Zn(C₂H₅)₂ → [vacancy] + ZrF₂(C₂H₅)₂ + 2 ZnF(C₂H₅). It starts from a rebuilt surface, 0.85 eV below the prepared one in r²SCAN+rVV10, in which the Zr atom has already come out onto the surface, 6.4 Å from its site, and has 6 F as neighbours. An O and an F have also traded sites 8 Å from that atom, which gives 0.2 eV of that gain. The whole face can rebuild to a lower form. Its own record lists a doubt.", "r²SCAN+rVV10": 4.99, "HSE06-D3(BJ)": 4.82, "rev-vdW-DF2": 4.46, "RPBE": 3.42, "ωB97M-V": 5.11}, {"member": "3", "note": "[surface] + 3 Zn(C₂H₅)₂ → [vacancy] + ZrF(C₂H₅)₃ + 3 ZnF(C₂H₅). It starts from a rebuilt surface, 0.85 eV below the prepared one in r²SCAN+rVV10, in which the Zr atom has already come out onto the surface, 6.4 Å from its site, and has 6 F as neighbours. An O and an F have also traded sites 8 Å from that atom, which gives 0.2 eV of that gain. The whole face can rebuild to a lower form. Its own record lists a doubt.", "r²SCAN+rVV10": 6.3, "HSE06-D3(BJ)": 6.09, "rev-vdW-DF2": 5.75, "RPBE": 4.72, "ωB97M-V": 6.44}, {"member": "4", "note": "[surface] + 4 Zn(C₂H₅)₂ → [vacancy] + Zr(C₂H₅)₄ + 4 ZnF(C₂H₅). It starts from a rebuilt surface, 0.85 eV below the prepared one in r²SCAN+rVV10, in which the Zr atom has already come out onto the surface, 6.4 Å from its site, and has 6 F as neighbours. An O and an F have also traded sites 8 Å from that atom, which gives 0.2 eV of that gain. The whole face can rebuild to a lower form. Its own record lists a doubt.", "r²SCAN+rVV10": 7.68, "HSE06-D3(BJ)": 7.44, "rev-vdW-DF2": 7.12, "RPBE": 6.11, "ωB97M-V": 7.85}], "agreement": {"margin": 0.03, "all methods but RPBE": {"on_each_member's_sign": {"agree": 4, "disagree": 0}, "on_each_pair's_order": {"agree": 6, "disagree": 0}}, "all methods": {"on_each_member's_sign": {"agree": 4, "disagree": 0}, "on_each_pair's_order": {"agree": 6, "disagree": 0}}, "HSE06-D3(BJ) against r²SCAN+rVV10": {"on_each_member's_sign": {"agree": 4, "disagree": 0}, "on_each_pair's_order": {"agree": 6, "disagree": 0}, "mean_difference": -0.207, "mean_absolute_difference_as_percent_of_the_mean_size": 3.6, "mean_absolute_difference_in_changes_between_members_as_percent_of_their_mean_size": 1.6}, "rev-vdW-DF2 against r²SCAN+rVV10": {"on_each_member's_sign": {"agree": 4, "disagree": 0}, "on_each_pair's_order": {"agree": 6, "disagree": 0}, "mean_difference": -0.552, "mean_absolute_difference_as_percent_of_the_mean_size": 9.7, "mean_absolute_difference_in_changes_between_members_as_percent_of_their_mean_size": 1.0}, "ωB97M-V against r²SCAN+rVV10": {"on_each_member's_sign": {"agree": 4, "disagree": 0}, "on_each_pair's_order": {"agree": 6, "disagree": 0}, "mean_difference": 0.125, "mean_absolute_difference_as_percent_of_the_mean_size": 2.2, "mean_absolute_difference_in_changes_between_members_as_percent_of_their_mean_size": 2.5}, "RPBE against r²SCAN+rVV10": {"on_each_member's_sign": {"agree": 4, "disagree": 0}, "on_each_pair's_order": {"agree": 6, "disagree": 0}, "mean_difference": -1.62, "mean_absolute_difference_as_percent_of_the_mean_size": 28.4, "mean_absolute_difference_in_changes_between_members_as_percent_of_their_mean_size": 4.2}}}]}